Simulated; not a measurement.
{"reaction": "[Cu(H₂O)₆]²⁺ + C₄H₄NO₂⁻ ⇌ [Cu(C₄H₄NO₂)(H₂O)₄]⁺ + 2 H₂O", "what": "Binding of C₄H₄NO₂⁻, to give Cu(II) with 1 × succinimidate, at a net charge of +1", "ligand": {"name": "succinimidate", "as_a_neutral_molecule": "C₄H₅NO₂", "SMILES_without_its_movable_protons,_and_with_its_donors_numbered": "[O:2]=C1CCC(=[O:3])[N-:1]1"}, "about": "An equilibrium in water at 25 °C and infinite dilution, of the sort that decides what wet etches, cleans and polishes dissolve and keep in solution. A complex here has one central atom, and is given in its lowest form found, with whatever number of bound waters that has. Ions and ligands are crossed to fill series, so many of these species would really precipitate, polymerise or react further, or form too slowly to be seen, and none of that is considered.", "series": ["Binding of C₄H₄NO₂⁻, to give M(II) with 1 × succinimidate, at a net charge of +1", "Binding of L, with a charge of −1, to give Cu(II) with 1 × L, at a net charge of +1", "Binding of C₄H₄NO₂⁻, to give Cu(II) with n × succinimidate, at a net charge of +2 − n"], "method": {"solvent": "There are two models of the water, both inside a continuum. The fuller one gives each solute 12 explicit outer waters, beyond any that are bound to its centre. The other has no outer waters. The continuum has no hydrogen bonds, and hydrates small or highly charged ions too weakly, so without outer waters a reaction that neutralises charge is often too favourable by many powers of ten.", "structures": "The learned potential OrbMol-v2, with a cheap continuum and corrections from DFT, searched the number of bound waters, the donors, the protons' places, the shape and the conformation. The lowest forms were then relaxed in B3LYP-D4 by PySCF, in C-PCM water with SMD's radii, with def2-SVP on H to F, def2-TZVP on heavier atoms (less the main groups' f functions), and diffuse functions on N, chalcogens and halogens. They were ranked by their free energy in ωB97M-V, the main method, less 8 kJ/mol for each bound water, which is our estimate of its gain from outer waters. The lowest was given outer waters, as were any close second and any likely form with one or two more bound waters, which may last only among outer ones. The lowest of those was then taken, by that method and the potential's vibrations, or by DFT's own where those were in doubt. It's used in every method. The model with no outer waters uses the form from which that cluster was begun, which needn't be its own lowest. Except under its clusters, a species is described below as it is with no outer waters.", "outer_waters": "The learned potential searched about 250 arrangements of the outer waters on that form, and B3LYP-D4 relaxed the whole of the likeliest cluster in which the solute keeps its protons and ligands. Its vibrations are from one-sided differences of DFT's forces, less the potential's estimate of their anharmonic error. A solute X has the chemical potential of X(H₂O)₁₂, less that of (H₂O)₁₂ at a twelfth of the liquid's concentration. One minimum so stands for the liquid's many arrangements. Bound waters may come off as it relaxes, which leaves more than 12 outer ones, and those further ones are subtracted at water's own chemical potential. The solute's conformation isn't searched again among the waters, so it may keep an inner hydrogen bond that they would really open. A free ligand, or an ion with only water's ligands, usually has the mean of two or three independent searches. Any CCSD(T) value with outer waters is ωB97M-V's, plus what CCSD(T) changes in the reaction without them, in which each proton is for this counted as H₃O⁺ less H₂O. There is none if a species has another form among the waters.", "free_energies": "All methods share the terms for nuclear motion: a rigid rotor with B3LYP-D4's unscaled harmonic vibrations, from differences of its forces, with Grimme's free-rotor entropy for modes under about 100 cm⁻¹. Small imaginary wavenumbers, which waters' nearly free turns often give, count as real. The terms include the spin's multiplicity and the symmetry number, which for a complex and its clusters is that of its donors on the nearest ideal polyhedron, halved if it's chiral and its ligand isn't. A linear complex has the whole molecule's, if that is larger. Other forms, conformers and orbital degeneracy aren't counted. Solutes are at 1 mol/L, and water is the pure liquid.", "energies": "Final energies are single points by PySCF, in the def2-TZVPD basis with density fitting, in SMD's continuum of water at 25 °C, with SMD18's radii for Br and I and at least 2 Å for each metal. Elements past Kr have def2's scalar-relativistic core potentials, and there is no other relativity, no spin–orbit coupling and no counterpoise correction. The second continuum is C-PCM, with 1.2 times the van der Waals radii (1.32 Å for H, and at least 2.4 Å for metals) and no surface tensions. The values in a vacuum are on the same structures. There most ions with two or more negative charges don't bind their last electrons, which only the basis holds in. Open shells are unrestricted. Several fillings of the centre's open shell were tried where its levels lie close.", "water": "With outer waters, a water molecule's chemical potential is the step from (H₂O)₁₂ to (H₂O)₁₃, by the means of about 16 searches of each. Without them, it's that of one molecule in the continuum, at 55.34 mol/L.", "properties": "Charges, spins and Wiberg's bond orders are of ωB97M-V's orbitals in SMD, in intrinsic atomic orbitals that are built on the free atoms' Hartree–Fock orbitals. The frontier levels are that calculation's too, where the lowest empty one is often a diffuse state, and the dipole is about the centre of mass.", "tests": "Of 464 species that were searched again with twice the starts, 13 came out over 14 kJ/mol lower with outer waters, which is 2.5 powers of ten in a constant, and 13 as much higher. The largest fall was 25 kJ/mol. Of 925 searches of outer waters on ions that had several, 1 ended over 25 kJ/mol above their middle one, or the lower of two. Such a stray is left out, but wouldn't be noticed in a complex with a ligand, which nearly always has only one. In 189 reactions with no outer waters, ωB97M-V/def2-QZVPPD was 2.9 kJ/mol from the main method on average (4.2% of their free energies' mean size). In 189 reactions with no outer waters, ωB97M-V by Psi4 was 0.9 kJ/mol from the main method on average (1.3% of their free energies' mean size).", "runs": "The runs below include those on rival forms, whose warnings needn't apply to the forms that are used."}, "doubts": ["Some of these results are doubtful; see the notes after them."], "results": [{"model": "with 12 outer waters", "equation": "[Cu(H₂O)₆]²⁺ + C₄H₄NO₂⁻ ⇌ [Cu(C₄H₄NO₂)(H₂O)₄]⁺ + 2 H₂O", "known_error": "Against 553 binding constants that were measured, or follow from measured constants, ωB97M-V's values with 12 outer waters were 2.5 powers of ten off on average (50% of their mean size), with a mean error of +1.8. The other methods' average misses were: PBE0-D3(BJ) 3.3, r²SCAN-D4 2.9, CCSD(T) 2.5 (on 131). Between like-charged cases that differ only in the ion or the ligand, the 2741 changes were off by 67% of their measured mean size, and 92% of the 1754 of a power of ten or more had the right sign. Within one oxidation state, the 2708 changes were off by 67% of their measured mean size, and 92% of the 1736 of a power of ten or more had the right sign. The check of ωB97M-V, whose marks were 2 powers of ten, 50% and 85%, was missed. For the 270 with a ligand that we class, like this one, as binding by one donor, the mean error was +0.3, with a standard deviation of 1.9. For the 137 with this case's charges, the mean error was +1.3, with a standard deviation of 2.0. For the 59 with this ion, the mean error was +2.8, with a standard deviation of 2.0. Too few have this ligand to give an error for those.", "scatter": "Independent searches of one solute's outer waters scatter by about 6 kJ/mol, which here is a standard deviation of about 1.3 in the value.", "log₁₀ K of binding": {"ωB97M-V": 7.1, "PBE0-D3(BJ)": 9.8, "r²SCAN-D4": 9.0}, "agreement": "The 3 methods agree in sign, and span 2.7, or 38% of ωB97M-V's value. They share the structures and the model of the water, whose errors aren't in that spread."}, {"model": "with no outer waters", "equation": "[Cu(H₂O)₆]²⁺ + C₄H₄NO₂⁻ ⇌ [Cu(C₄H₄NO₂)(H₂O)₄]⁺ + 2 H₂O", "known_error": "Against 553 binding constants that were measured, or follow from measured constants, ωB97M-V's values with no outer waters were 9.3 powers of ten off on average (185% of their mean size), with a mean error of +9.3. The other methods' average misses were: PBE0-D3(BJ) 10.0, r²SCAN-D4 10.1, LC-ωPBE-D3(BJ) 10.4, CCSD(T) 9.1 (on 188). Between like-charged cases that differ only in the ion or the ligand, the 2741 changes were off by 121% of their measured mean size, and 93% of the 1754 of a power of ten or more had the right sign. Within one oxidation state, the 2708 changes were off by 120% of their measured mean size, and 93% of the 1736 of a power of ten or more had the right sign. The check of ωB97M-V, whose marks were 2 powers of ten, 50% and 85%, was missed. For the 270 with a ligand that we class, like this one, as binding by one donor, the mean error was +6.9, with a standard deviation of 5.1. For the 137 with this case's charges, the mean error was +7.7, with a standard deviation of 4.2. For the 59 with this ion, the mean error was +9.6, with a standard deviation of 5.4. Too few have this ligand to give an error for those.", "log₁₀ K of binding": {"ωB97M-V": 13.4, "PBE0-D3(BJ)": 15.6, "r²SCAN-D4": 15.7, "LC-ωPBE-D3(BJ)": 16.2}, "agreement": "The 4 methods agree in sign, and span 2.8, or 21% of ωB97M-V's value. They share the structures and the model of the water, whose errors aren't in that spread.", "in_another_continuum": {"ωB97M-V in C-PCM": 17.9}}], "free_energy's_parts_kJ_per_mol": {"ωB97M-V energy in a vacuum": -884.7, "ωB97M-V SMD solvation": 809.8, "B3LYP-D4 nuclear motion, with spin and symmetry": -1.4, "total with no outer waters": -76.3, "ωB97M-V change to the model with outer waters": 35.6, "total with 12 outer waters": -40.8}, "species": [{"species": "[Cu(H₂O)₆]²⁺", "spin": "doublet", "spins_tried": ["doublet"], "ωB97M-V_⟨S²⟩": 0.751, "coordination_number": 6, "shape": "octahedral", "bonds_to_the_centre": [{"donor": "H₂O", "B3LYP-D4_lengths_Å": [2.022, 2.025, 2.027, 2.028, 2.302, 2.309], "ωB97M-V_bond_orders": [0.18, 0.18, 0.18, 0.18, 0.07, 0.07]}], "ωB97M-V_charges_e": {"Cu": 1.49, "H₂O, on average": 0.09}, "ωB97M-V_spin_on_the_centre": 0.81, "most_positive_proton": {"on": "O", "ωB97M-V_charge_e": 0.442, "B3LYP-D4_bond_length_Å": 0.973}, "ωB97M-V_levels_eV": {"highest filled": -11.1, "lowest empty": -1.126}, "ωB97M-V_dipole_D": 3.8, "ωB97M-V_SMD_solvation_energy_kJ_per_mol": -919.8, "B3LYP-D4_zero_point_energy_kJ_per_mol": 385.2, "B3LYP-D4_symmetric_stretch_of_the_bonds_to_the_centre_cm⁻¹": 373, "symmetry_number": 24, "searched": {"relaxations by the learned potential": 264, "constitutions ranked by DFT": 8, "forms that DFT began to relax": 6}, "other_forms": [{"form": "[Cu(H₂O)₅]²⁺", "spin": "doublet", "shape": "square pyramidal", "donors": {"H₂O": 5}, "free_energy_above_it_with_no_outer_waters_kJ_per_mol": {"ωB97M-V": 5.5, "PBE0-D3(BJ)": 2.9, "r²SCAN-D4": 5.8, "LC-ωPBE-D3(BJ)": -0.2}}, {"form": "[Cu(H₂O)₄]²⁺", "spin": "doublet", "shape": "square planar", "donors": {"H₂O": 4}, "free_energy_above_it_with_no_outer_waters_kJ_per_mol": {"ωB97M-V": 33.1, "PBE0-D3(BJ)": 29.0, "r²SCAN-D4": 35.6, "LC-ωPBE-D3(BJ)": 23.6}}], "its_clusters_with_outer_waters": [{"hydrogen_bonds_given_to_the_outer_waters": 12, "hydrogen_bonds_taken_from_them": 5, "ωB97M-V_charge_on_them_e": 0.58, "B3LYP-D4_bonds_to_the_centre_Å": {"H₂O": [2.018, 2.023, 2.03, 2.035, 2.403, 2.435]}, "ωB97M-V_chemical_potential_less_that_with_no_outer_waters_kJ_per_mol": -25.5}, {"hydrogen_bonds_given_to_the_outer_waters": 12, "hydrogen_bonds_taken_from_them": 4, "ωB97M-V_charge_on_them_e": 0.6, "B3LYP-D4_bonds_to_the_centre_Å": {"H₂O": [1.963, 1.994, 2.066, 2.082, 2.33, 2.508]}, "ωB97M-V_chemical_potential_less_that_with_no_outer_waters_kJ_per_mol": -27.8}, {"hydrogen_bonds_given_to_the_outer_waters": 12, "hydrogen_bonds_taken_from_them": 4, "ωB97M-V_charge_on_them_e": 0.62, "B3LYP-D4_bonds_to_the_centre_Å": {"H₂O": [2.004, 2.019, 2.022, 2.033, 2.425, 2.428]}, "ωB97M-V_chemical_potential_less_that_with_no_outer_waters_kJ_per_mol": -25.9}]}, {"species": "C₄H₄NO₂⁻", "spin": "singlet", "ωB97M-V_most_negative_donor's_charge_e": -0.7, "ωB97M-V_levels_eV": {"highest filled": -9.296, "lowest empty": 1.234}, "ωB97M-V_dipole_D": 8.16, "ωB97M-V_SMD_solvation_energy_kJ_per_mol": -280.3, "B3LYP-D4_zero_point_energy_kJ_per_mol": 205.7, "symmetry_number": 2, "searched": {"relaxations by the learned potential": 132, "constitutions ranked by DFT": 1, "forms that DFT began to relax": 1}, "its_clusters_with_outer_waters": [{"hydrogen_bonds_given_to_the_outer_waters": 0, "hydrogen_bonds_taken_from_them": 6, "ωB97M-V_charge_on_them_e": -0.41, "ωB97M-V_chemical_potential_less_that_with_no_outer_waters_kJ_per_mol": -4.5}, {"hydrogen_bonds_given_to_the_outer_waters": 0, "hydrogen_bonds_taken_from_them": 6, "ωB97M-V_charge_on_them_e": -0.41, "ωB97M-V_chemical_potential_less_that_with_no_outer_waters_kJ_per_mol": -7.5}, {"hydrogen_bonds_given_to_the_outer_waters": 0, "hydrogen_bonds_taken_from_them": 6, "ωB97M-V_charge_on_them_e": -0.41, "ωB97M-V_chemical_potential_less_that_with_no_outer_waters_kJ_per_mol": -3.2}]}, {"species": "[Cu(C₄H₄NO₂)(H₂O)₄]⁺", "spin": "doublet", "spins_tried": ["doublet"], "ωB97M-V_⟨S²⟩": 0.752, "coordination_number": 5, "shape": "square pyramidal", "opposite_each_other": ["H₂O and H₂O", "H₂O and amide N of C₄H₄NO₂"], "bonds_to_the_centre": [{"donor": "amide N of C₄H₄NO₂", "B3LYP-D4_lengths_Å": [2.018], "ωB97M-V_bond_orders": [0.28]}, {"donor": "H₂O", "B3LYP-D4_lengths_Å": [2.003, 2.004, 2.048, 2.284], "ωB97M-V_bond_orders": [0.2, 0.19, 0.16, 0.07]}], "ωB97M-V_charges_e": {"Cu": 1.42, "C₄H₄NO₂": -0.57, "H₂O, on average": 0.04}, "ωB97M-V_spin_on_the_centre": 0.75, "most_positive_proton": {"on": "O", "ωB97M-V_charge_e": 0.44, "B3LYP-D4_bond_length_Å": 0.972}, "ωB97M-V_levels_eV": {"highest filled": -10.39, "lowest empty": -0.91}, "ωB97M-V_dipole_D": 10.69, "ωB97M-V_SMD_solvation_energy_kJ_per_mol": -328.8, "B3LYP-D4_zero_point_energy_kJ_per_mol": 474.7, "symmetry_number": 1, "searched": {"relaxations by the learned potential": 440, "constitutions ranked by DFT": 40, "forms that DFT began to relax": 12}, "other_forms": [{"form": "[Cu(C₄H₄NO₂)(H₂O)₅]⁺", "spin": "doublet", "shape": "octahedral", "donors": {"amide N of C₄H₄NO₂": 1, "H₂O": 5}, "free_energy_above_it_with_no_outer_waters_kJ_per_mol": {"ωB97M-V": 2.8, "PBE0-D3(BJ)": 6.6, "r²SCAN-D4": 3.5, "LC-ωPBE-D3(BJ)": 8.9}}, {"form": "[Cu(C₄H₄NO₂)(H₂O)₃]⁺", "spin": "doublet", "shape": "square planar", "donors": {"amide N of C₄H₄NO₂": 1, "H₂O": 3}, "free_energy_above_it_with_no_outer_waters_kJ_per_mol": {"ωB97M-V": 10.6, "PBE0-D3(BJ)": 7.7, "r²SCAN-D4": 10.5, "LC-ωPBE-D3(BJ)": 6.0}}], "B3LYP-D4_harmonic_wavenumbers_cm⁻¹": "13i 41 75 82 88 97 105 139 156 188 197 208 212 234 296 301 313 327 384 406 430 435 447 490 512 570 577 602 657 661 688 699 744 825 902 974 1014 1024 1024 1046 1148 1224 1252 1273 1311 1379 1392 1404 1562 1573 1586 1615 1636 1726 2989 3002 3073 3078 3124 3132 3740 3760 3776 3778 3812 3837", "B3LYP-D4_atoms_Å": "Cu 0.000 0.000 0.000; O -0.696 0.681 3.156; C -0.542 -0.527 2.930; C -0.718 -1.606 3.974; C -0.420 -2.895 3.215; C -0.102 -2.421 1.814; O 0.201 -3.179 0.883; N -0.192 -1.053 1.710; H -1.742 -1.549 4.373; H -0.027 -1.409 4.807; H -1.270 -3.592 3.166; H 0.444 -3.454 3.604; O 0.412 1.082 -1.689; O -2.198 -0.200 -0.590; O 0.670 -1.573 -1.046; O -0.057 1.769 0.938; H -0.033 1.945 -1.737; H 0.191 0.629 -2.520; H -2.767 -0.356 0.180; H -2.571 0.587 -1.018; H 0.145 -1.734 -1.847; H 0.518 -2.358 -0.433; H -0.360 1.541 1.873; H -0.720 2.372 0.564", "forms_compared_with_outer_waters": {"about": "Each is from its own search, and as DFT left it. Their free energies are by ωB97M-V and the learned potential's vibrations, and are unsure by about 10 kJ/mol. ", "forms": [{"form": "[Cu(C₄H₄NO₂)(H₂O)₄]⁺", "spin": "doublet", "shape": "square pyramidal", "donors": {"amide N of C₄H₄NO₂": 1, "H₂O": 4}, "free_energy_kJ_per_mol": 0}, {"form": "[Cu(C₄H₄NO₂)(H₂O)₅]⁺", "spin": "doublet", "shape": "octahedral", "donors": {"amide N of C₄H₄NO₂": 1, "H₂O": 5}, "free_energy_kJ_per_mol": 4}]}, "its_clusters_with_outer_waters": [{"hydrogen_bonds_given_to_the_outer_waters": 6, "hydrogen_bonds_taken_from_them": 3, "ωB97M-V_charge_on_them_e": 0.34, "B3LYP-D4_bonds_to_the_centre_Å": {"amide N of C₄H₄NO₂": [2.042], "H₂O": [2.0, 2.017, 2.019, 2.291]}, "ωB97M-V_chemical_potential_less_that_with_no_outer_waters_kJ_per_mol": -14.0}], "the_first_cluster's_B3LYP-D4_atoms_Å": "Cu 0.000 0.000 0.000; O -1.336 1.476 2.649; C -1.454 0.245 2.663; C -2.225 -0.512 3.721; C -2.069 -1.970 3.304; C -1.212 -1.893 2.062; O -0.843 -2.897 1.426; N -0.900 -0.604 1.730; H -3.266 -0.156 3.722; H -1.794 -0.281 4.706; H -3.017 -2.461 3.041; H -1.564 -2.601 4.050; O 1.104 0.499 -1.613; O -2.022 0.218 -1.056; O 0.351 -1.884 -0.634; O 0.233 1.881 0.637; H 1.346 1.455 -1.768; H 0.675 0.194 -2.462; H -2.796 0.296 -0.441; H -2.085 0.946 -1.712; H -0.265 -2.045 -1.397; H -0.018 -2.451 0.100; H -0.366 1.940 1.434; H -0.101 2.542 -0.025; O -1.704 2.016 -3.124; H -2.390 2.250 -3.766; H -1.157 1.307 -3.543; O 3.649 -0.036 -0.592; H 2.782 -0.010 -1.054; H 4.260 -0.449 -1.221; O -1.692 -2.133 -2.416; H -2.142 -2.819 -1.878; H -1.972 -1.283 -1.997; O 1.696 0.317 -5.793; H 1.964 1.211 -5.459; H 2.483 -0.239 -5.692; O -0.148 -0.100 -3.877; H 0.491 -0.082 -4.637; H -0.566 -0.977 -3.843; O -4.078 0.257 0.700; H -4.848 0.767 0.408; H -4.388 -0.684 0.734; O 1.925 2.987 -2.124; H 2.663 3.040 -1.467; H 1.168 3.498 -1.769; O 3.932 2.702 -0.302; H 4.814 2.989 -0.582; H 3.942 1.717 -0.382; O 2.215 2.820 -4.843; H 3.059 3.225 -5.092; H 2.161 2.912 -3.860; O -2.789 -3.792 -0.418; H -2.910 -4.752 -0.482; H -2.088 -3.660 0.254; O -0.580 3.649 -1.246; H -1.053 3.152 -1.958; H -1.132 4.412 -1.023; O -4.821 -2.371 0.818; H -5.658 -2.549 0.365; H -4.151 -2.918 0.344"}], "notes_on_the_results": {"doubts": ["C₄H₄NO₂⁻: In a cluster with outer waters: It has an imaginary wavenumber of 110i cm⁻¹, which was counted as real, so it may not be a minimum."]}, "run_times": ["a search by a learned potential (OrbMol-v2, with a cheap continuum), with single points by B3LYP-D4 in C-PCM water in PySCF, 3 runs (3 to 19 atoms): 18 to 197 s each on 8 vCPUs (AMD EPYC).", "relaxation of the likeliest forms by B3LYP-D4 in C-PCM water, in PySCF (19 atoms): 597 s on 8 vCPUs (AMD EPYC).", "a search by a learned potential (OrbMol-v2, with a cheap continuum), with single points and forces by B3LYP-D4 in C-PCM water in PySCF (19 atoms): 230 s on 8 vCPUs (AMD EPYC).", "relaxation of the likeliest forms by B3LYP-D4 in C-PCM water, in PySCF, 2 runs (3 to 11 atoms): 17 to 37 s each on 4 vCPUs (AMD EPYC).", "vibrations by B3LYP-D4 in C-PCM water, in PySCF, 2 runs (3 to 11 atoms): 5 to 181 s each on 4 vCPUs (AMD EPYC).", "def2-TZVPD single points in PySCF, in four functionals in SMD water, and in ωB97M-V also in C-PCM and a vacuum, 8 runs (3 to 24 atoms): 11 to 1,619 s each on 4 vCPUs (AMD EPYC).", "vibrations by B3LYP-D4 in C-PCM water, in PySCF, 6 runs (13 to 27 atoms): 98 to 1,468 s each on 16 vCPUs (AMD EPYC, Intel Xeon).", "a search of outer waters by a learned potential (OrbMol-v2, with a cheap continuum), 8 runs (47 to 63 atoms): 652 to 1,583 s each on 32 vCPUs (AMD EPYC, Intel Xeon).", "relaxation with outer waters by B3LYP-D4 in C-PCM water, in PySCF, 6 runs (47 to 55 atoms): 561 to 1,263 s each on 16 vCPUs (AMD EPYC, Intel Xeon).", "vibrations with outer waters by B3LYP-D4 in C-PCM water, in PySCF, 17 runs (47 to 60 atoms): 1,631 to 5,802 s each on 32 vCPUs (AMD EPYC, Intel Xeon).", "def2-TZVPD single points in PySCF, in three functionals in SMD water, 6 runs (47 to 55 atoms): 694 to 1,498 s each on 16 vCPUs (AMD EPYC, Intel Xeon).", "a search by a learned potential (OrbMol-v2, with a cheap continuum), with single points by B3LYP-D4 in C-PCM water in PySCF (27 atoms): 365 s on 16 vCPUs (Intel Xeon).", "relaxation of the likeliest forms by B3LYP-D4 in C-PCM water, in PySCF, 2 runs (27 atoms): 687 to 1,240 s each on 16 vCPUs (AMD EPYC, Intel Xeon).", "a search by a learned potential (OrbMol-v2, with a cheap continuum), with single points and forces by B3LYP-D4 in C-PCM water in PySCF (27 atoms): 644 s on 16 vCPUs (Intel Xeon).", "def2-TZVPD single points in PySCF, in four functionals in SMD water, and in ωB97M-V also in C-PCM and a vacuum, 2 runs (27 atoms): 902 to 1,037 s each on 8 vCPUs (AMD EPYC, Intel Xeon).", "relaxation with outer waters by B3LYP-D4 in C-PCM water, in PySCF, 2 runs (60 to 63 atoms): 1,162 to 2,010 s each on 32 vCPUs (Intel Xeon).", "def2-TZVPD single points in PySCF, in three functionals in SMD water, 2 runs (60 to 63 atoms): 1,608 to 1,840 s each on 32 vCPUs (AMD EPYC, Intel Xeon)."]}